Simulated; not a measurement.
{"formula": "Sc2TaC3", "space_group": "C2/m", "property": "Bader charges", "method": {"name": "r²SCAN, with Bader's analysis of the density", "program": "our DFT code", "known_error": "In our tests on over 100 crystals, our DFT code's and VASP's mean charges of an element differed by 0.01 e in the median, and by about 0.3 e at most, in perchlorates, where our DFT code's match a calculation with all the electrons."}, "notes": ["A Bader charge is not an oxidation state: in a salt it's usually smaller, and in an alloy it also counts how the atoms share the space.", "Our own script averages the atoms' charges, and gives any maximum of the density on a bond between two like atoms of a non-metal or metalloid to those atoms.", "Electrons between the atoms, as in an electride, count as an atom's unless the density has a maximum there.", "The values leave out spin–orbit coupling."], "structure": {"cell": {"a": 5.599, "b": 9.697, "c": 5.627, "beta": 109.47}, "sites": [["Sc", "2a", 0, 0, 0], ["Sc", "2d", 0, 0.5, 0.5], ["Sc", "4g", 0, 0.3344, 0], ["Ta", "4h", 0, 0.1675, 0.5], ["C", "4i", 0.2341, 0, 0.7382], ["C", "8j", 0.2485, 0.1727, 0.2642]], "relaxed_in": "r²SCAN", "starting_structure": "a calculated one from the Alexandria database"}, "values": {"mean_charges_e": {"Sc": 1.73, "Ta": 2.09, "C": -1.85}, "mean_basin_volumes_Å3": {"Sc": 9.0, "Ta": 11.1, "C": 14.3}}, "ground_state": {"method": "r²SCAN", "program": "our DFT code", "energy_above_hull_meV_per_atom": 69, "magnetic_order": "none"}, "run_times": {"this_property": ["Our DFT code, r²SCAN single point with Bader charges (12 atoms, 600 k-points): 11 s on 16 vCPUs (AMD EPYC)."]}}